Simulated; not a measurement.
{"material": "amorphous SiO₂/largely crystalline HfO₂ with an oxide layer of Ho", "family": "dipole layers between amorphous silica and largely crystalline hafnia", "design": {"dopant": "Ho", "codopant": null, "share": 50}, "added_cations_1e14_per_cm2": {"Ho": 7.26}, "method": "Learned potentials made this structure. NEP89 quenched the two films, and PET-MAD relaxed them, and then, with every mass set to 25 u, melted the middle of the stack at 5000 K, held it at 3200 K for 4.5 ps, cooled it to 1400 K in 9 ps and then to 100 K, and relaxed it. r²SCAN in our DFT code at 500 eV (PAW, Γ point, dipole correction) then relaxed it for up to 12 steps, towards 0.12 eV/Å. Atoms tagged 0 stayed where the potentials put them, and those tagged 2 moved as one body. The undoped stacks' and crystalline oxides' values were calculated beforehand in our DFT code, with the same PAW files. A threshold shift is the vacuum step of a blank, which is the same stack with a layer of HfO₂, less this stack's. The learned potential is poor for open 4f shells, so it melted Y in place of Ho, and only the DFT relaxation tells the two apart. There Ho is trivalent, with its 4f electrons held in the core, so their levels are left out of the gap.", "check_against_measurements": "This method missed its check: for six elements, differences between mean shifts were 0.32 V off, where 0.25 was allowed and predicting no change gives 0.44. That supports a large change's direction, and not its size. The other quantities are unchecked. No measured shift was compared for Ho.", "limits": "There is no silicon channel, gate metal or fixed charge, and the layer was put at the interface by hand. The potentials have no explicit long-range electrostatics. PET-MAD's energies favour large dipoles more than r²SCAN's do, so it probably exaggerates differences between layers. The slab's free faces can set its gap. The melt's height is fixed by an assumed volume for each oxide, which the added thickness mostly repeats.", "note": "This is one small glass. Its step scatters from glass to glass by 0.6 to 1.2 V, depending on the layer, so only the mean of many is a prediction. A state's shares are as our DFT code divides it among the atoms, and another division would give other shares.", "caution": "Some of these results are doubtful; see the notes after them.", "zero_of_the_shifts": "The blank only adds HfO₂ to HfO₂, which should shift nothing, yet its vacuum step lies 0.26 ± 0.05 V from that of the stack with no layer, for an unknown cause. So the zero of these shifts is unsure by about that much, and those from the blank were mostly more negative than the measured ones.", "threshold_shift_of_all_cells_V": {"mean": -0.288, "standard_error": 0.065, "cells": 128, "mean_from_the_stack_with_no_layer": -0.023}, "r2SCAN": {"vacuum_step_hafnia_less_silica_eV": -1.86, "slab_gap_eV": 3.936, "highest_filled_state_shares": {"Si": 0.03, "O": 0.93, "Hf": 0.01, "Ho": 0.04}, "lowest_empty_state_shares": {"Si": 0.0, "O": 0.4, "Hf": 0.59, "Ho": 0.01}, "threshold_shift_V": 0.234, "largest_force_left_eV_per_angstrom": 0.079, "dopants": {"Ho": {"effective_coordination_number": 5.27, "oxygen_bond_angstrom": 2.262, "share_of_its_oxygens_on_Si": 0.36, "share_of_its_oxygens_on_Hf": 0.64}}, "Si_O_Si_bridges": 42, "oxygens_on_one_Si": 12, "O_O_bonds": 0}, "structure_from_the_learned_potentials": {"cell_angstrom": [10.5, 10.5, 29.0], "elements": "Si Si O O Si O O Si O Si Si Si O O O O Si Si O O O O Si O O O O O Si O Si O O O O O Si O Si O Si O O O O O O O O O Si O Si Si Si Si O Si O O O O O Si Si O O O O O O Si O O O O O O Hf O O O O O Hf O O Hf O Hf O O Hf O O O Hf Hf O Hf Hf O O Hf O O O O Hf Hf O Hf Hf Hf O O O O Hf O O O O O O O Hf O Hf Hf O O Hf O O O O Hf Hf Hf O Hf O O O O O O Ho Ho Ho O O O Ho O O O Ho Ho O O Ho Ho", "tags": "10011110111001011101001010100101101010011100011111101000111000010011101011221221211222222111112112122221121222212121111222111111212221212121112211111111111111111111", "positions_angstrom": [[4.527, 4.487, 14.336], [10.06, 7.42, 6.432], [2.42, 7.739, 7.571], [3.727, 8.17, 9.921], [9.368, 3.473, 14.005], [0.56, 3.358, 9.69], [5.298, 6.536, 11.198], [6.4, 3.985, 6.979], [4.843, 9.102, 12.171], [2.136, 1.625, 12.106], [6.189, 10.089, 12.382], [7.18, 6.887, 6.126], [9.618, 8.591, 7.484], [3.818, 0.308, 14.948], [2.889, 2.609, 8.495], [0.937, 9.228, 9.852], [0.356, 3.75, 11.271], [7.752, 3.812, 9.721], [6.654, 5.325, 6.036], [8.105, 2.199, 9.838], [2.307, 5.9, 5.775], [6.117, 7.909, 5.395], [5.202, 4.904, 11.214], [0.992, 3.598, 6.969], [4.105, 4.362, 10.143], [8.722, 7.001, 5.566], [0.392, 5.389, 11.584], [6.251, 1.048, 8.542], [8.091, 9.01, 7.849], [4.814, 4.537, 12.738], [3.432, 8.661, 8.421], [2.112, 0.917, 10.657], [8.18, 4.442, 14.592], [0.709, 1.144, 8.416], [6.552, 4.159, 10.754], [4.889, 4.062, 7.548], [9.379, 6.088, 11.167], [2.571, 5.163, 8.249], [4.986, 8.916, 6.02], [0.434, 8.602, 12.516], [1.573, 0.116, 9.352], [1.264, 0.736, 13.132], [0.806, 8.001, 5.528], [0.138, 6.085, 7.193], [6.625, 2.439, 6.398], [3.662, 1.545, 12.626], [6.482, 0.475, 11.068], [9.65, 7.503, 10.437], [9.655, 3.213, 12.331], [8.928, 4.854, 10.176], [4.219, 7.738, 11.39], [2.778, 10.134, 8.414], [10.327, 8.897, 10.998], [1.266, 2.675, 8.304], [3.678, 4.028, 8.615], [6.469, 0.862, 6.918], [2.988, 7.371, 12.353], [4.527, 1.435, 13.993], [0.252, 4.054, 14.665], [7.447, 4.266, 8.178], [7.717, 10.283, 6.862], [4.834, 8.659, 7.627], [3.55, 8.438, 5.334], [7.319, 0.722, 9.723], [1.484, 5.181, 7.023], [7.299, 7.582, 7.612], [1.708, 3.181, 11.998], [7.917, 9.746, 9.281], [7.452, 9.262, 12.854], [5.354, 0.035, 5.993], [9.182, 9.564, 14.91], [2.321, 7.546, 5.956], [2.937, 9.436, 17.759], [7.845, 1.08, 19.972], [3.724, 4.148, 23.615], [6.169, 7.642, 23.663], [2.296, 7.832, 14.964], [6.489, 5.89, 21.851], [7.606, 0.642, 22.131], [5.222, 8.531, 16.723], [3.768, 5.887, 21.655], [3.503, 5.905, 18.257], [5.217, 7.782, 19.473], [9.023, 9.39, 21.654], [7.607, 4.142, 22.137], [8.977, 7.643, 23.612], [3.723, 0.643, 23.606], [2.358, 7.64, 22.132], [6.164, 0.638, 23.656], [3.217, 2.367, 19.397], [2.587, 0.519, 20.016], [5.064, 3.137, 19.257], [1.361, 0.368, 17.939], [8.879, 2.357, 17.921], [8.971, 0.644, 23.607], [10.238, 6.888, 14.886], [10.123, 7.205, 16.786], [10.271, 5.89, 23.24], [0.393, 1.242, 16.483], [2.358, 4.142, 22.137], [5.022, 9.388, 23.234], [6.488, 2.392, 21.848], [1.243, 9.391, 21.853], [6.675, 8.009, 18.037], [6.699, 3.506, 17.178], [6.168, 4.137, 23.666], [5.127, 0.174, 18.951], [9.016, 2.396, 21.654], [5.02, 5.889, 23.242], [2.354, 0.642, 22.135], [3.767, 2.398, 21.656], [8.707, 5.641, 19.388], [7.609, 7.64, 22.136], [6.662, 2.041, 18.571], [1.239, 5.89, 21.845], [0.104, 9.104, 17.584], [9.151, 5.288, 17.318], [7.918, 7.612, 19.966], [9.726, 2.303, 19.702], [8.975, 4.148, 23.612], [3.771, 9.388, 21.65], [1.238, 2.391, 21.845], [3.236, 1.519, 17.528], [10.264, 7.115, 19.125], [6.762, 5.974, 18.269], [1.199, 5.936, 17.187], [4.59, 0.065, 16.896], [7.9, 7.277, 16.326], [10.27, 9.39, 23.242], [1.636, 5.92, 19.198], [0.919, 7.638, 23.662], [0.914, 0.642, 23.664], [5.02, 2.391, 23.241], [2.367, 7.659, 20.034], [0.918, 4.138, 23.663], [7.69, 4.04, 20.04], [3.727, 7.641, 23.605], [3.834, 9.209, 19.584], [10.269, 2.391, 23.239], [7.289, 5.059, 16.293], [6.447, 0.882, 16.868], [9.467, 9.047, 19.452], [6.494, 9.389, 21.843], [9.017, 5.892, 21.654], [8.079, 9.448, 18.105], [1.163, 2.402, 18.696], [2.599, 4.246, 20.038], [10.387, 4.437, 19.486], [1.371, 6.096, 13.697], [0.193, 3.543, 16.898], [9.549, 0.295, 13.182], [4.685, 2.888, 14.698], [5.908, 0.722, 13.537], [9.501, 10.266, 11.143], [3.614, 6.806, 16.285], [8.528, 6.289, 12.471], [5.47, 5.476, 15.275], [8.984, 1.975, 14.54], [8.324, 7.69, 14.098], [2.452, 9.286, 13.479], [3.078, 5.11, 14.716], [10.421, 0.355, 19.511], [8.767, 0.509, 16.402], [5.03, 5.414, 19.665]]}, "structure_after_r2SCAN": {"cell_angstrom": [10.5, 10.5, 29.0], "elements": "Si Si O O Si O O Si O Si Si Si O O O O Si Si O O O O Si O O O O O Si O Si O O O O O Si O Si O Si O O O O O O O O O Si O Si Si Si Si O Si O O O O O Si Si O O O O O O Si O O O O O O Hf O O O O O Hf O O Hf O Hf O O Hf O O O Hf Hf O Hf Hf O O Hf O O O O Hf Hf O Hf Hf Hf O O O O Hf O O O O O O O Hf O Hf Hf O O Hf O O O O Hf Hf Hf O Hf O O O O O O Ho Ho Ho O O O Ho O O O Ho Ho O O Ho Ho", "tags": "10011110111001011101001010100101101010011100011111101000111000010011101011221221211222222111112112122221121222212121111222111111212221212121112211111111111111111111", "positions_angstrom": [[4.61, 4.253, 14.283], [10.06, 7.42, 6.432], [2.42, 7.739, 7.571], [3.75, 8.129, 9.909], [9.474, 3.163, 13.9], [0.603, 3.334, 9.686], [5.351, 6.435, 11.163], [6.4, 3.985, 6.979], [4.938, 8.974, 12.136], [2.192, 1.504, 12.105], [6.286, 9.954, 12.347], [7.18, 6.887, 6.126], [9.618, 8.591, 7.484], [3.907, 0.01, 14.812], [2.889, 2.609, 8.495], [0.956, 9.148, 9.74], [0.419, 3.612, 11.271], [7.783, 3.738, 9.684], [6.654, 5.325, 6.036], [8.151, 2.134, 9.787], [2.307, 5.9, 5.775], [6.117, 7.909, 5.395], [5.253, 4.805, 11.186], [0.992, 3.598, 6.969], [4.11, 4.325, 10.141], [8.722, 7.001, 5.566], [0.383, 5.244, 11.618], [6.251, 1.048, 8.542], [8.091, 9.01, 7.849], [4.9, 4.37, 12.697], [3.432, 8.661, 8.421], [2.07, 0.847, 10.647], [8.26, 4.138, 14.361], [0.709, 1.144, 8.416], [6.584, 4.047, 10.718], [4.889, 4.062, 7.548], [9.408, 5.968, 11.109], [2.571, 5.163, 8.249], [4.986, 8.916, 6.02], [0.525, 8.518, 12.415], [1.548, 0.083, 9.324], [1.352, 0.596, 13.138], [0.806, 8.001, 5.528], [0.138, 6.085, 7.193], [6.625, 2.439, 6.398], [3.741, 1.394, 12.551], [6.526, 0.407, 11.068], [9.752, 7.362, 10.372], [9.726, 2.962, 12.236], [8.975, 4.75, 10.117], [4.282, 7.645, 11.347], [2.778, 10.134, 8.414], [10.392, 8.775, 10.905], [1.266, 2.675, 8.304], [3.678, 4.028, 8.615], [6.469, 0.862, 6.918], [3.06, 7.238, 12.317], [4.582, 1.215, 13.92], [0.357, 3.726, 14.565], [7.447, 4.266, 8.178], [7.717, 10.283, 6.862], [4.834, 8.659, 7.627], [3.55, 8.438, 5.334], [7.323, 0.69, 9.708], [1.484, 5.181, 7.023], [7.299, 7.582, 7.612], [1.786, 3.08, 12.006], [7.899, 9.708, 9.281], [7.548, 9.12, 12.816], [5.354, 0.035, 5.993], [9.348, 9.217, 14.789], [2.321, 7.546, 5.956], [3.17, 8.905, 17.472], [8.069, 0.579, 19.722], [3.938, 3.624, 23.36], [6.383, 7.119, 23.408], [2.286, 7.572, 14.898], [6.703, 5.367, 21.595], [7.82, 0.119, 21.875], [5.479, 8.134, 16.474], [3.982, 5.364, 21.399], [3.649, 5.449, 18.001], [5.374, 7.281, 19.215], [9.237, 8.866, 21.398], [7.82, 3.618, 21.881], [9.191, 7.119, 23.356], [3.937, 0.12, 23.35], [2.571, 7.116, 21.877], [6.378, 0.114, 23.4], [3.422, 1.87, 19.164], [2.778, 0.002, 19.766], [5.251, 2.698, 19.015], [1.573, -0.12, 17.693], [9.116, 1.935, 17.711], [9.184, 0.121, 23.352], [10.289, 6.536, 14.628], [10.313, 6.754, 16.542], [10.485, 5.366, 22.984], [0.588, 0.768, 16.278], [2.572, 3.618, 21.882], [5.236, 8.865, 22.979], [6.702, 1.869, 21.593], [1.457, 8.867, 21.597], [6.886, 7.558, 17.842], [6.941, 3.081, 16.948], [6.382, 3.614, 23.411], [5.302, -0.341, 18.739], [9.23, 1.872, 21.399], [5.234, 5.365, 22.987], [2.568, 0.119, 21.88], [3.981, 1.875, 21.401], [8.885, 5.151, 19.129], [7.823, 7.116, 21.881], [6.914, 1.698, 18.397], [1.452, 5.366, 21.59], [0.34, 8.61, 17.399], [9.325, 4.835, 17.081], [8.114, 7.129, 19.72], [9.972, 1.824, 19.476], [9.189, 3.624, 23.357], [3.984, 8.864, 21.395], [1.451, 1.867, 21.59], [3.443, 1.019, 17.325], [10.442, 6.613, 18.918], [6.943, 5.502, 18.097], [1.36, 5.497, 16.946], [4.853, -0.366, 16.693], [8.078, 6.865, 16.188], [10.484, 8.866, 22.986], [1.793, 5.422, 18.951], [1.133, 7.115, 23.407], [1.127, 0.119, 23.409], [5.233, 1.867, 22.986], [2.549, 7.151, 19.79], [1.132, 3.615, 23.407], [7.939, 3.473, 19.769], [3.94, 7.118, 23.349], [4.006, 8.713, 19.331], [10.482, 1.868, 22.984], [7.427, 4.676, 16.092], [6.677, 0.481, 16.717], [9.682, 8.571, 19.221], [6.707, 8.866, 21.587], [9.23, 5.369, 21.399], [8.296, 8.992, 17.892], [1.383, 1.913, 18.47], [2.813, 3.759, 19.786], [10.598, 3.951, 19.201], [1.527, 5.848, 13.584], [0.351, 3.081, 16.697], [9.685, 0.021, 13.122], [4.704, 2.658, 14.658], [6.003, 0.57, 13.516], [9.554, 10.132, 11.076], [3.716, 6.586, 16.168], [8.441, 6.183, 12.321], [5.581, 5.199, 15.223], [9.127, 1.676, 14.49], [8.363, 7.458, 14.005], [2.457, 9.078, 13.46], [3.18, 4.914, 14.648], [10.634, -0.127, 19.271], [8.934, 0.112, 16.293], [5.143, 4.962, 19.394]]}, "notes_on_the_results": {"known_limit": "Where our DFT code holds a lanthanide's 4f shell in the core, it uses pslibrary's PAW files with an added f projector. That projector was set by agreement with VASP, so a repeat in VASP isn't wholly independent. "}, "run_times": ["melt and quench of 2 cells with the learned potential PET-MAD, 64 runs (164 atoms): 2,412 to 5,199 s each on 4 vCPUs (AMD EPYC, Intel Xeon).", "r²SCAN relaxation in our DFT code, 128 runs (164 atoms): 117 to 1,041 s each on 16 vCPUs (AMD EPYC, Intel Xeon).", "HSE06 single point in our DFT code, 4 runs (164 atoms): 493 to 879 s each on 16 vCPUs (AMD EPYC, Intel Xeon)."]}